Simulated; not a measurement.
{"formula": "Y4HfZn5", "space_group": "P4/mmm", "property": "relaxed structure and formation energy", "method": {"name": "r²SCAN", "program": "dft", "known_error": "On alloys and other crystals with few anions or none in our tests, it missed measured formation enthalpies by 0.05 eV per atom and volumes by 1.5% on average. Its competing phases and elements may have used any of our builds. Put on one zero, their energies agreed within 0.13 meV per atom in nine of ten, but about one magnetic run in fifty ended in another state."}, "notes": ["A learned potential took the relaxation's first steps, and DFT finished it. No distortion of lower symmetry was looked for, except any that an order of spins or orbitals brings, so the crystal may be unstable against one.", "The values with spin–orbit coupling rest on a further run, with no atom moved. All the others leave it out.", "The hull is built from a list of measured and predicted phases of these elements, in the same method. Most of those were relaxed by a learned potential and then loosely by DFT, which in a few left the potential's cell as it was.", "In our tests the cohesive energies of 22 transition metals missed by 0.4 eV per atom on average, and a compound carries its elements' errors in proportion.", "The states at the Fermi level are averaged over about 0.1 eV.", "A label such as Y1 counts that element's sites, in the structure's order.", "The formation energy is relative to hcp Y (ferromagnetic in r²SCAN, unlike the real metal; the moments lower that metal by about 40 meV per Y atom), hcp Hf and hcp Zn.", "Our list of phases has no other structure of this formula, so none was compared."], "values": {"formation_energy_eV_per_atom": -0.333, "energy_above_hull_meV_per_atom": 35, "cohesive_energy_eV_per_atom": 3.35, "band_gap_eV": 0.0, "states_at_fermi_level_per_eV_per_atom": 0.83, "unenhanced_sommerfeld_coefficient_mJ_per_K2_per_mol_of_atoms": 1.96, "density_g_per_cm3": 6.64, "volume_Å3_per_atom": 21.52, "magnetic_order": "none", "formation_energy_with_spin_orbit_eV_per_atom": -0.334, "band_gap_with_spin_orbit_eV": 0.0, "states_at_fermi_level_with_spin_orbit_per_eV_per_atom": 0.83, "dimensions_of_bonding": 3, "is_polar": false, "nearest_neighbours_Å": {"Hf–Zn": 2.87, "Y–Zn": 3.06}, "neighbours": {"Y1": "8 Zn (4 at 3.06 and 4 at 3.12 Å), 1 Hf at 3.36 Å and 5 Y (4 at 3.49 and 1 at 3.63 Å)", "Y2": "8 Zn at 3.07 Å and 6 Y (4 at 3.49, 1 at 3.63 and 1 at 3.64 Å)", "Hf": "8 Zn at 2.87 Å, 2 Y at 3.36 Å and 4 Hf at 3.49 Å", "Zn1": "8 Y at 3.07 Å", "Zn2": "4 Hf at 2.87 Å, 1 Zn at 2.92 Å and 4 Y at 3.12 Å", "Zn3": "8 Y (4 at 3.06 and 4 at 3.07 Å)"}, "lowest_mixture_of_other_formulas": [{"formula": "YZn", "space_group": "Pm-3m", "share_of_atoms": 0.7, "formation_energy_eV_per_atom": -0.385, "structure_is_from": "the Materials Project"}, {"formula": "Hf2Zn", "space_group": "I4/mmm", "share_of_atoms": 0.15, "formation_energy_eV_per_atom": -0.202, "structure_is_from": "the Materials Project"}, {"formula": "YZn2", "space_group": "Imma", "share_of_atoms": 0.15, "formation_energy_eV_per_atom": -0.453, "structure_is_by_analogy": true}], "energy_above_that_mixture_meV_per_atom": 35}, "structure": {"cell": {"a": 3.494, "c": 17.625}, "sites": [["Y", "2g", 0, 0, 0.1907], ["Y", "2g", 0, 0, 0.3968], ["Hf", "1a", 0, 0, 0], ["Zn", "1d", 0.5, 0.5, 0.5], ["Zn", "2h", 0.5, 0.5, 0.0829], ["Zn", "2h", 0.5, 0.5, 0.2934]], "relaxed_in": "r²SCAN", "before_relaxation": {"source": "a calculated one from the Alexandria database", "space_group": "P4/mmm", "cell": {"a": 3.52, "c": 17.635}, "sites": [["Y", "2g", 0, 0, 0.1905], ["Y", "2g", 0, 0, 0.3964], ["Hf", "1a", 0, 0, 0], ["Zn", "1d", 0.5, 0.5, 0.5], ["Zn", "2h", 0.5, 0.5, 0.0837], ["Zn", "2h", 0.5, 0.5, 0.2932]]}}, "notes_on_the_results": {"notes": ["No lower state came from starting with parallel spins. The first, coarse run had moments, which died in the relaxation."]}, "run_times": {"relaxation_and_ground_state": ["The learned potential PET-MAD, first guess at the structure, which DFT may not use (10 atoms): 11 s on 4 vCPUs (AMD EPYC).", "r²SCAN single point, 5 runs (10 atoms): from 10 s (144 k-points, light settings) to 25 s (144 k-points, spin-polarised, light settings) on 4 vCPUs (AMD EPYC), summing to 94 s.", "r²SCAN relaxation, 2 runs (10 atoms, 256 k-points, spin-polarised, 4 steps): 15 to 19 s each on 16 vCPUs (AMD EPYC).", "r²SCAN single point with band energies (10 atoms, 256 k-points, bands at 130 k-points): 10 s on 16 vCPUs (AMD EPYC).", "r²SCAN single point with density of states (10 atoms, 98 k-points, 784-point k-mesh for the density of states): 22 s on 4 vCPUs (AMD EPYC).", "r²SCAN+SOC single point with density of states (10 atoms, 98 k-points, 784-point k-mesh for the density of states): 31 s on 16 vCPUs (AMD EPYC).", "Together these used 28 vCPU-minutes."]}}